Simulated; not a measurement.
{"formula": "Y3Mg3Ir2Al", "space_group": "P-62m", "property": "orbital make-up of the electronic states", "method": {"name": "r²SCAN, with Löwdin's projections of the states", "program": "our DFT code", "known_error": "In our tests on 61 crystals, our DFT code and VASP agreed within 0.05 eV on a centre and 1 point on a share nine times in ten, but another choice of orbitals often changes a share by 10 to 60% of itself, and typically moves a centre by 0.1 eV, or by 0.3 for an early metal's d and 0.7 for a metal's p."}, "notes": ["Our DFT code projects the states on free atoms' orbitals, made orthogonal by Löwdin's method, and our own script averages over energy, so counts and shares are approximate.", "A shell's centre is the mean energy of the middle 80% of its filled states, over all its element's atoms, and its marks are the means around their 10% and 90% points. Its count includes its share of the bonds, so a formally empty shell has one too.", "Energies are from the Fermi level, and states are counted down to −12 eV, or −17 for Y 4d and Al 3p. A shell may have gaps between its marks, so its centre is a mean and needn't be a level. Weight in a distant band can pull a mark far out, and the centre too.", "Densities of states are of both spins, and are converged to about 5%, except beside narrow peaks and in dips. Those at the Fermi level are averaged over about 0.1 eV, so beside a steep edge they take in its tail.", "The rest of the states lies in shells that aren't named, such as most elements' outer s, or in no orbital, as between the atoms. Most metals' empty p shells aren't projected on, so their neighbours' counts and shares take in part of that weight.", "The d shell of Y is wide enough to take in part of the neighbours' states, so its weight in the filled states and at the Fermi level can be too high.", "These states are calculated without spin–orbit coupling, which would split Ir 5d."], "structure": {"cell": {"a": 7.296, "c": 4.175}, "sites": [["Y", "3f", 0.4262, 0, 0], ["Mg", "3g", 0.7486, 0, 0.5], ["Ir", "2d", "1/3", "2/3", 0.5], ["Al", "1a", 0, 0, 0]], "relaxed_in": "r²SCAN", "starting_structure": "a calculated one from the Open Quantum Materials Database"}, "values": {"filled_shells": {"Y 4d": {"electrons_per_atom": 2.2, "centre_eV": -2.3, "lower_mark_eV": -4.1, "upper_mark_eV": -0.4}, "Ir 5d": {"electrons_per_atom": 8.4, "centre_eV": -2.36, "lower_mark_eV": -3.2, "upper_mark_eV": -1.4}, "Al 3p": {"electrons_per_atom": 3.3, "centre_eV": -2.09, "lower_mark_eV": -4.6, "upper_mark_eV": -0.4}}, "states_at_the_fermi_level_per_eV_per_atom": 0.53, "mean_states_per_eV_per_atom_in_ranges_from_the_fermi_level": {"−1.5 to 0 eV": 0.46, "−0.3 to 0 eV": 0.46, "0 to 0.3 eV": 0.71, "0 to 1.5 eV": 0.62}, "shares_at_the_fermi_level_percent": {"Y 4d": 45, "Al 3p": 15, "Ir 5d": 13, "the rest": 27}, "states_at_the_fermi_level_per_eV_per_atom_of_its_element": {"Y 4d": 0.72, "Ir 5d": 0.3, "Al 3p": 0.73}}, "ground_state": {"method": "r²SCAN", "program": "our DFT code", "energy_above_hull_meV_per_atom": 102, "magnetic_order": "none"}, "notes_on_the_results": {"notes": ["Within 1.5 eV of the Fermi level the density of states, per eV and atom and averaged over about 0.1 eV, is highest (0.94) at the lower end of that range. Within 1.5 eV of the Fermi level it is lowest (0.23) at −1.10 eV."]}, "run_times": {"this_property": ["Our DFT code, r²SCAN single point with density of states (9 atoms, 324 k-points, 1,936-point k-mesh for the density of states): 30 s on 16 vCPUs (Intel Xeon)."]}}